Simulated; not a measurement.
{"formula": "Ca2IrGe3", "space_group": "Fmmm", "property": "electric field gradients and quadrupole couplings", "method": {"name": "r²SCAN", "program": "dft", "known_error": "These runs use's own PAW data, which differ from the ground state's."}, "notes": ["The gradients are for atoms at rest. Vzz is the tensor's principal value of largest size. A coupling is the size of eQVzz/h, for the isotope's tabulated quadrupole moment Q (Stone, IAEA, INDC(NDS)-0833, 2021). A site's number counts its element's sites in the structure's order.", "Spin–orbit coupling is left out, which can move the gradients at and beside Ir. In our tests it moved some heavy elements' by next to nothing, and Bi's in Bi₂Se₃ by over half."], "caution": "Some of these results are doubtful; see the notes after them.", "structure": {"cell": {"a": 8.431, "b": 8.698, "c": 14.551}, "sites": [["Ca", "8f", 0.25, 0.25, 0.25], ["Ca", "8h", 0, 0.2409, 0], ["Ir", "8i", 0, 0, 0.1659], ["Ge", "8i", 0, 0, 0.3282], ["Ge", "16n", 0.2446, 0, 0.0857]], "relaxed_in": "r²SCAN", "starting_structure": "a calculated one from the Alexandria database"}, "values": {"sites": {"Ca1": {"Vzz_1e21_V_per_m2": 1.72, "asymmetry": 0.2, "isotope": "43Ca", "quadrupole_coupling_size_MHz": 1.7, "highest_NQR_line_MHz": 0.363}, "Ca2": {"Vzz_1e21_V_per_m2": 1.49, "asymmetry": 0.56, "isotope": "43Ca", "quadrupole_coupling_size_MHz": 1.47, "highest_NQR_line_MHz": 0.304}, "Ir": {"Vzz_1e21_V_per_m2": 26.5, "asymmetry": 0.0, "Vzz_axis": "along b", "isotope": "191Ir", "quadrupole_coupling_size_MHz": 523, "highest_NQR_line_MHz": 262}, "Ge1": {"Vzz_1e21_V_per_m2": -8.2, "asymmetry": 0.11, "isotope": "73Ge", "quadrupole_coupling_size_MHz": 38.9, "highest_NQR_line_MHz": 6.47}, "Ge2": {"Vzz_1e21_V_per_m2": -6.72, "asymmetry": 0.68, "isotope": "73Ge", "quadrupole_coupling_size_MHz": 31.8, "highest_NQR_line_MHz": 5.1}}}, "ground_state": {"method": "r²SCAN", "program": "dft", "energy_above_hull_meV_per_atom": 66, "magnetic_order": "none"}, "notes_on_the_results": {"notes": ["By Löwdin's projections in the DFT code, Ir's d orbitals hold 8.22 electrons, and dxy + dx²−y² − (dxz + dyz)/2 − dz² is −0.21, with z along the axis of Vzz. These counts move charge from anions to cations, so they compare only between sites with like neighbours, and to about 0.03 electron. A positive imbalance makes Vzz more positive, but uneven p orbitals, which aren't counted, often outweigh it.", "The gradient at Ir is less sure than the known error says.", "At Ca1, Ca2, Ge1 and Ge2, a coarser mesh of k-points may change the gradient by up to a quarter, or by 0.04 × 10²¹ V/m² where it is small."]}, "run_times": {"this_property": ["r²SCAN single point with electric field gradients (12 atoms, 768 k-points): 2.4 min on 4 vCPUs (Intel Xeon).", "r²SCAN single point with electric field gradients on a coarser k-mesh as a check (12 atoms, 360 k-points): 97 s on 4 vCPUs (Intel Xeon).", "r²SCAN single point (12 atoms, 360 k-points): 13 s on 16 vCPUs (AMD EPYC).", "Together these used 19 vCPU-minutes."]}}